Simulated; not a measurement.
{"formula": "PbPaF6", "space_group": "Fm-3m", "property": "magnetic ground state among collinear orders", "method": {"name": "r²SCAN", "program": "dft", "known_error": "On compounds of Ce, Yb and the actinides in our tests, it told rightly whether a magnet has a net moment or is an antiferromagnet in 29 of 41, and gave moments to 30 of 43 that have no magnetic order. Its competing phases and elements may have used any of our builds. Put on one zero, their energies agreed within 0.13 meV per atom in nine of ten, but about one magnetic run in fifty ended in another state."}, "notes": ["The moments are spins alone, and a site's is that within a sphere whose radius is about 0.4 of its atom's shortest bond.", "The values with spin–orbit coupling rest on a further run, with no atom moved and the spins started along c. All the others leave it out.", "Few compounds of Pa have been made, so a missing competing phase is likelier than usual.", "A partly filled 5f shell has several states in r²SCAN, and a calculation can end in one that is up to 0.1 eV per atom above the lowest, with another gap and another ranking of the magnetic orders.", "The moments on protactinium are the spins alone, without the orbital moment, which opposes the spin and is usually as large or larger. The real moments on protactinium, and their order, may be quite different, or they may vanish.", "r²SCAN puts the filled 5f levels of protactinium too high and the empty ones too low, so the real gap may be much wider than r²SCAN's, as it was by 1.5 to 2 eV in our tests of three dioxides.", "With spin–orbit coupling a gap in r²SCAN is usually too narrow, so it needn't be nearer the real one than the gap without."], "caution": "Some of these results are doubtful; see the notes after them.", "values": {"magnetic_order": "ferromagnetic", "kind_of_order_is_decided_in_this_method": false, "net_moment_μB_per_formula_unit": 1.0, "magnetisation_T": 0.058, "site_moments_μB": {"Pa": 0.8}, "with_spin_orbit": {"sizes_of_spin_moments_μB": {"Pa": 0.75}, "net_spin_moment_μB_per_formula_unit": 0.95}, "without_it_on_the_same_k_points": {"sizes_of_spin_moments_μB": {"Pa": 0.8}, "net_spin_moment_μB_per_formula_unit": 1.0}, "list_of_orders": [{"order": "spins opposed in half of the Pa–Pa pairs at 6.59 Å", "energy_meV_per_magnetic_atom": -0.1}, {"order": "spins opposed in 2/3 of the Pa–Pa pairs at 6.59 Å", "energy_meV_per_magnetic_atom": 0.0}, {"order": "parallel spins", "energy_meV_per_magnetic_atom": 0}, {"order": "no moments", "energy_meV_per_magnetic_atom": 607}]}, "structure": {"cell": {"a": 9.316}, "sites": [["Pb", "4a", 0, 0, 0], ["Pa", "4b", 0.5, 0.5, 0.5], ["F", "24e", 0.2636, 0, 0]], "relaxed_in": "r²SCAN", "starting_structure": "a calculated one from the Open Quantum Materials Database"}, "ground_state": {"method": "r²SCAN", "program": "dft", "energy_above_hull_meV_per_atom": 72}, "notes_on_the_results": {"notes": ["By their coarse meshes of k-points, the list's energies can be several meV off.", "The lowest orders that were compared lie within 1 meV per magnetic atom of each other, so in this method the crystal would order only below about 10 K, if at all, unless other pairs of spins couple more strongly.", "The magnetic order is undecided, since the lowest states are too close to rank with confidence. One of them has opposed spins and no net moment, and the values are for another.", "No state is clearly lower than this one, of those found from four collinear starts. The list's distances and energies, per Pa, are from rougher runs with fewer k-points, on the structure relaxed from parallel spins. With the full k-points, and relaxed only where that promised a gain, the best other state lies 0.1 meV per Pa lower. That is so slight that parallel spins are shown by convention. The gap depends on the order: in r²SCAN and on the same k-points, another state, with opposed spins and no net moment, has a gap that is 0.13 eV wider. In the list, the state at +607 is a metal."]}}